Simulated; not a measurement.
{"formula": "SrGa2SiO6", "space_group": "C2/c", "property": "lattice thermal conductivity", "of": {"temperature_K": 300}, "method": {"name": "harmonic phonons by finite displacements in r²SCAN", "program": "Our DFT code for the forces and phonopy 4.13 for the interpolation, with our own scripts for the force constants and sums", "known_error": "In our tests of r²SCAN, 11 of 136 crystals with a measured structure had an imaginary mode, and in 7 crystals whose lowest mode was at 20i to 73i cm⁻¹, VASP's lay within 9 cm⁻¹ of it."}, "notes": ["The remaining notes are on the crystal's structure and ground state.", "The gap in r²SCAN is typically 20 to 30% too narrow, by our tests."], "caution": "Some of these results are doubtful; see the notes after them.", "values": {"conductivity_W_per_m_K": null}, "structure": {"cell": {"a": 10.844, "b": 9.171, "c": 6.293, "beta": 119.79}, "sites": [["Sr", "4e", 0, 0.1854, 0.25], ["Ga", "8f", 0.2015, 0.4411, 0.1553], ["Si", "4e", 0, 0.8126, 0.25], ["O", "8f", 0.0969, 0.2784, 0.9961], ["O", "8f", 0.1022, 0.0854, 0.691], ["O", "8f", 0.1717, 0.4245, 0.4202]], "relaxed_in": "r²SCAN", "starting_structure": "a calculated one from the Alexandria database"}, "ground_state": {"method": "r²SCAN", "program": "our DFT code", "energy_above_hull_meV_per_atom": 60, "magnetic_order": "none"}, "notes_on_the_results": {"notes": ["No conductivity was calculated, since the Boltzmann equation needs every phonon to be real.", "There are imaginary modes at 2 of the 6 wavevectors that were calculated. The lowest calculated mode is 36i cm⁻¹ at Γ. It has 55% of its kinetic energy on Sr and 35% on O. Sr moves furthest. So the crystal would distort at 0 K, unless zero-point motion prevents it. Heat can make such a structure stable, which harmonic phonons can't show."]}, "run_times": {"this_property": ["Our DFT code, r²SCAN single point (20 atoms, 4×4×4 k-mesh): 18 s on 4 vCPUs (AMD EPYC).", "Our DFT code, r²SCAN single point, 141 runs: from 8 s (20 atoms, 4×4×4 k-mesh) to 30 s (40 atoms, 32 k-points) on 16 vCPUs, summing to 44 min.", "Our DFT code, r²SCAN DFPT permittivity and Born charges with their ground state (20 atoms, 36 k-points, further k-points of its own for the field's response): 19 s on 16 vCPUs (AMD EPYC).", "phonopy, phonon spectrum and thermal properties from given force constants (20 atoms): 7 s on 4 vCPUs (AMD EPYC).", "phonopy, phonon density of states from given force constants (20 atoms): 3 s on 4 vCPUs (AMD EPYC).", "Together these used 12 vCPU-hours."]}}